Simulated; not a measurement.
{"material": "amorphous SiO₂/largely crystalline HfO₂ with an oxide layer of 75% B and 25% Pm", "family": "dipole layers between amorphous silica and largely crystalline hafnia", "design": {"dopant": "B", "codopant": "Pm", "share": 25}, "added_cations_1e14_per_cm2": {"B": 5.44, "Pm": 1.81}, "method": "Learned potentials made this structure. NEP89 quenched the two films, and PET-MAD relaxed them, and then, with every mass set to 25 u, melted the middle of the stack at 5000 K, held it at 3200 K for 4.5 ps, cooled it to 1400 K in 9 ps and then to 100 K, and relaxed it. r²SCAN in our DFT code at 500 eV (PAW, Γ point, dipole correction) then relaxed it for up to 12 steps, towards 0.12 eV/Å. Atoms tagged 0 stayed where the potentials put them, and those tagged 2 moved as one body. The undoped stacks' and crystalline oxides' values were calculated beforehand in our DFT code, with the same PAW files. A threshold shift is the vacuum step of a blank, which is the same stack with a layer of HfO₂, less this stack's. The learned potential is poor for open 4f shells, so it melted La in place of Pm, and only the DFT relaxation tells the two apart. There Pm is trivalent, with its 4f electrons held in the core, so their levels are left out of the gap.", "check_against_measurements": "This method missed its check: for six elements, differences between mean shifts were 0.32 V off, where 0.25 was allowed and predicting no change gives 0.44. That supports a large change's direction, and not its size. The other quantities are unchecked. No measured shift was compared for B. No measured shift was compared for Pm.", "limits": "There is no silicon channel, gate metal or fixed charge, and the layer was put at the interface by hand. The potentials have no explicit long-range electrostatics. PET-MAD's energies favour large dipoles more than r²SCAN's do, so it probably exaggerates differences between layers. The slab's free faces can set its gap. The melt's height is fixed by an assumed volume for each oxide, which the added thickness mostly repeats.", "note": "This is one small glass. Its step scatters from glass to glass by 0.6 to 1.2 V, depending on the layer, so only the mean of many is a prediction. A state's shares are as our DFT code divides it among the atoms, and another division would give other shares.", "caution": "Some of these results are doubtful; see the notes after them.", "zero_of_the_shifts": "The blank only adds HfO₂ to HfO₂, which should shift nothing, yet its vacuum step lies 0.26 ± 0.05 V from that of the stack with no layer, for an unknown cause. So the zero of these shifts is unsure by about that much, and those from the blank were mostly more negative than the measured ones.", "threshold_shift_of_all_cells_V": {"mean": -0.311, "standard_error": 0.077, "cells": 128, "mean_from_the_stack_with_no_layer": -0.047}, "r2SCAN": {"vacuum_step_hafnia_less_silica_eV": -1.228, "slab_gap_eV": 4.165, "highest_filled_state_shares": {"O": 0.93, "Si": 0.0, "Hf": 0.02, "B": 0.02, "Pm": 0.03}, "lowest_empty_state_shares": {"O": 0.41, "Si": 0.0, "Hf": 0.59, "B": 0.0, "Pm": 0.0}, "threshold_shift_V": -0.462, "largest_force_left_eV_per_angstrom": 0.143, "dopants": {"B": {"effective_coordination_number": 2.81, "oxygen_bond_angstrom": 1.355, "share_of_its_oxygens_on_Si": 0.13, "share_of_its_oxygens_on_Hf": 0.53}, "Pm": {"effective_coordination_number": 5.56, "oxygen_bond_angstrom": 2.392, "share_of_its_oxygens_on_Si": 0.0, "share_of_its_oxygens_on_Hf": 0.75}}, "Si_O_Si_bridges": 47, "oxygens_on_one_Si": 2, "O_O_bonds": 0}, "structure_from_the_learned_potentials": {"cell_angstrom": [10.5, 10.5, 29.0], "elements": "O O O O O O O O O Si O O Si Si O Si Si Si O O O O O O O Si O O O O O Si O O O O O O O O O O Si Si Si O Si O O O Si O O O Si Si O O Si Si Si O Si O Si Si O O Si O Si Si O Hf O O O O O O O Hf Hf O O O Hf Hf O Hf O O O Hf Hf O Hf O O O Hf O O O O O O Hf O O O O Hf O O Hf O Hf Hf O O O O Hf O Hf O O O O O Hf O Hf Hf O Hf Hf O Hf O Hf O O O B B O O O O O Pm O O O Pm O B B O B B O", "tags": "10010001001010111010110111011000110111100011001000000010111011111011000022212112122111212112221111111212121121222111112212211211122222122122212211111111111111111111", "positions_angstrom": [[2.335, 2.557, 10.309], [7.977, 2.748, 6.994], [0.426, 9.484, 7.577], [2.624, 9.716, 12.715], [2.584, 2.646, 5.867], [4.185, 0.449, 6.328], [9.515, 9.741, 5.39], [1.597, 5.754, 9.982], [2.039, 4.202, 7.893], [7.746, 1.691, 8.19], [0.096, 9.723, 12.34], [6.371, 1.012, 7.733], [2.576, 1.128, 9.578], [0.568, 9.525, 5.95], [7.285, 10.256, 15.266], [5.288, 4.977, 9.808], [1.49, 5.845, 11.585], [9.56, 9.828, 8.364], [6.425, 10.1, 10.352], [1.297, 8.131, 5.453], [8.62, 6.224, 10.162], [4.081, 0.584, 9.813], [8.597, 4.931, 5.753], [8.603, 8.128, 11.973], [7.517, 2.011, 9.776], [2.266, 2.829, 11.926], [0.085, 3.268, 6.365], [7.963, 5.637, 12.561], [5.708, 5.96, 11.071], [8.351, 9.051, 7.609], [9.152, 0.88, 8.194], [5.559, 10.349, 6.986], [3.715, 2.565, 12.596], [10.497, 6.255, 12.02], [2.138, 6.81, 7.629], [1.63, 0.059, 10.367], [9.614, 9.359, 9.897], [6.116, 1.676, 11.965], [1.822, 4.363, 12.185], [9.245, 4.48, 8.337], [2.243, 1.184, 8.019], [7.773, 6.522, 7.704], [8.954, 6.569, 11.695], [3.442, 8.328, 12.33], [9.147, 3.828, 6.828], [1.614, 5.299, 5.57], [5.159, 2.958, 12.006], [8.038, 7.598, 5.367], [1.598, 0.23, 5.617], [6.657, 4.666, 8.964], [1.607, 3.85, 6.375], [4.051, 5.562, 8.887], [10.165, 6.702, 6.733], [6.602, 9.758, 5.846], [7.108, 0.948, 10.947], [1.216, 6.734, 6.294], [1.344, 1.593, 12.488], [5.885, 6.578, 13.701], [4.955, 9.71, 9.813], [2.69, 1.112, 6.45], [6.347, 5.579, 12.548], [2.511, 7.027, 12.047], [9.251, 9.516, 11.465], [4.292, 8.68, 10.946], [1.416, 0.05, 11.977], [8.066, 5.465, 8.884], [4.886, 3.576, 10.516], [8.392, 0.355, 11.719], [8.619, 6.443, 6.331], [5.19, 9.317, 8.218], [2.451, 5.576, 8.641], [8.099, 9.102, 5.997], [5.486, 3.962, 21.815], [4.016, 7.463, 23.203], [2.721, 2.216, 23.578], [3.979, 6.04, 18.884], [5.163, 9.212, 23.628], [1.636, 3.773, 17.934], [4.652, 3.913, 17.797], [8.016, 3.964, 21.625], [9.379, 5.783, 19.508], [6.603, 5.712, 22.106], [1.352, 2.216, 22.103], [4.082, 2.265, 19.699], [9.387, 2.145, 19.821], [1.726, 5.655, 20.003], [1.353, 9.214, 22.1], [0.208, 9.197, 18.263], [10.414, 2.212, 23.629], [5.539, 2.181, 18.272], [4.302, 0.62, 17.827], [2.722, 9.217, 23.575], [2.72, 5.719, 23.577], [4.016, 0.462, 23.205], [0.302, 2.183, 18.315], [10.47, 1.772, 16.212], [2.971, 4.039, 19.364], [5.072, 0.644, 14.843], [5.321, 9.244, 16.19], [9.438, 3.669, 17.891], [8.36, 1.114, 16.141], [2.766, 7.464, 21.618], [1.594, 0.42, 17.978], [5.161, 5.712, 23.628], [3.997, 9.058, 19.29], [7.97, 5.715, 23.582], [9.447, 0.402, 17.852], [8.272, 4.12, 19.542], [0.236, 3.965, 21.816], [6.882, 5.65, 19.992], [0.237, 7.465, 21.815], [10.414, 9.214, 23.628], [9.267, 7.464, 23.208], [0.101, 3.571, 14.711], [6.824, 2.345, 19.832], [5.635, 9.353, 18.173], [1.536, 9.257, 19.972], [2.934, 0.491, 19.478], [4.015, 3.962, 23.206], [8.016, 0.464, 21.624], [9.322, 7.748, 17.767], [7.972, 2.216, 23.583], [8.018, 7.463, 21.624], [2.669, 7.441, 19.526], [6.444, 7.485, 18.091], [6.604, 2.214, 22.108], [7.238, 4.903, 17.483], [9.348, 9.217, 19.798], [7.159, 2.702, 16.731], [2.766, 0.465, 21.619], [5.488, 0.464, 21.816], [9.269, 0.463, 23.207], [0.237, 0.464, 21.812], [1.351, 5.716, 22.102], [5.394, 5.843, 17.487], [5.163, 2.213, 23.633], [6.604, 9.214, 22.105], [8.25, 0.448, 19.566], [5.49, 7.463, 21.815], [9.266, 3.964, 23.21], [7.972, 9.217, 23.581], [8.123, 7.415, 19.436], [2.764, 3.964, 21.622], [10.413, 5.714, 23.631], [1.613, 2.168, 19.956], [4.856, 7.04, 14.472], [0.768, 2.487, 15.313], [0.31, 6.925, 15.19], [8.521, 4.389, 15.543], [0.619, 9.324, 15.909], [6.815, 9.292, 19.938], [4.062, 8.009, 13.835], [3.014, 0.192, 15.605], [2.05, 2.16, 15.155], [8.6, 2.257, 14.506], [4.698, 6.549, 15.74], [0.052, 5.697, 17.343], [1.503, 7.612, 17.938], [0.449, 8.127, 15.494], [5.898, 10.22, 15.37], [5.862, 4.086, 12.921], [9.227, 3.398, 14.83], [7.705, 3.978, 16.577], [6.904, 0.491, 17.939]]}, "structure_after_r2SCAN": {"cell_angstrom": [10.5, 10.5, 29.0], "elements": "O O O O O O O O O Si O O Si Si O Si Si Si O O O O O O O Si O O O O O Si O O O O O O O O O O Si Si Si O Si O O O Si O O O Si Si O O Si Si Si O Si O Si Si O O Si O Si Si O Hf O O O O O O O Hf Hf O O O Hf Hf O Hf O O O Hf Hf O Hf O O O Hf O O O O O O Hf O O O O Hf O O Hf O Hf Hf O O O O Hf O Hf O O O O O Hf O Hf Hf O Hf Hf O Hf O Hf O O O B B O O O O O Pm O O O Pm O B B O B B O", "tags": "10010001001010111010110111011000110111100011001000000010111011111011000022212112122111212112221111111212121121222111112212211211122222122122212211111111111111111111", "positions_angstrom": [[2.311, 2.596, 10.301], [7.977, 2.748, 6.994], [0.426, 9.484, 7.577], [2.626, 9.783, 12.579], [2.584, 2.646, 5.867], [4.185, 0.449, 6.328], [9.515, 9.741, 5.39], [1.594, 5.808, 9.964], [2.039, 4.202, 7.893], [7.746, 1.691, 8.19], [0.068, 9.768, 12.338], [6.371, 1.012, 7.733], [2.55, 1.165, 9.578], [0.568, 9.525, 5.95], [7.261, 11.23, 14.81], [5.288, 4.994, 9.815], [1.492, 5.915, 11.566], [9.56, 9.828, 8.364], [6.387, 10.15, 10.362], [1.297, 8.131, 5.453], [8.641, 6.283, 10.111], [4.052, 0.619, 9.811], [8.597, 4.931, 5.753], [8.557, 8.164, 11.957], [7.51, 2.036, 9.764], [2.244, 2.886, 11.909], [0.085, 3.268, 6.365], [7.976, 5.638, 12.469], [5.71, 6.006, 11.051], [8.351, 9.051, 7.609], [9.152, 0.88, 8.194], [5.559, 10.349, 6.986], [3.688, 2.568, 12.57], [10.499, 6.356, 11.965], [2.138, 6.81, 7.629], [1.533, 0.145, 10.333], [9.604, 9.359, 9.896], [6.127, 1.731, 11.976], [1.817, 4.42, 12.119], [9.245, 4.48, 8.337], [2.243, 1.184, 8.019], [7.773, 6.522, 7.704], [8.951, 6.622, 11.645], [3.447, 8.401, 12.212], [9.147, 3.828, 6.828], [1.614, 5.299, 5.57], [5.156, 3.003, 12.051], [8.038, 7.598, 5.367], [1.598, 0.23, 5.617], [6.657, 4.666, 8.964], [1.607, 3.85, 6.375], [4.051, 5.562, 8.887], [10.165, 6.702, 6.733], [6.602, 9.758, 5.846], [7.092, 0.989, 10.943], [1.216, 6.734, 6.294], [1.35, 1.631, 12.529], [5.979, 6.646, 13.698], [4.936, 9.753, 9.783], [2.69, 1.112, 6.45], [6.351, 5.638, 12.528], [2.528, 7.069, 12.051], [9.227, 9.544, 11.458], [4.238, 8.672, 10.796], [1.376, 0.096, 11.945], [8.066, 5.465, 8.884], [4.885, 3.608, 10.549], [8.382, 0.392, 11.701], [8.619, 6.443, 6.331], [5.19, 9.317, 8.218], [2.451, 5.576, 8.641], [8.099, 9.102, 5.997], [5.435, 5.004, 21.339], [3.966, 8.504, 22.726], [2.67, 3.258, 23.101], [4.024, 6.996, 18.74], [5.112, 10.254, 23.152], [1.724, 4.779, 17.474], [4.673, 4.921, 17.496], [7.965, 5.006, 21.149], [9.337, 6.826, 19.126], [6.552, 6.754, 21.63], [1.301, 3.257, 21.626], [4.09, 3.231, 19.285], [9.375, 3.17, 19.33], [1.626, 6.698, 19.467], [1.302, 10.256, 21.624], [0.257, 10.242, 17.797], [10.363, 3.254, 23.153], [5.539, 3.17, 17.822], [4.283, 1.633, 17.373], [2.671, 10.259, 23.099], [2.669, 6.76, 23.1], [3.965, 1.504, 22.729], [0.323, 3.223, 17.837], [10.482, 2.803, 15.745], [3.001, 5.036, 18.946], [5.106, 1.815, 14.665], [5.271, 10.225, 15.707], [9.585, 4.773, 17.479], [8.366, 2.086, 15.64], [2.716, 8.506, 21.142], [1.644, 1.454, 17.468], [5.11, 6.754, 23.152], [4.015, 10.066, 18.824], [7.92, 6.757, 23.106], [9.467, 1.409, 17.381], [8.316, 5.115, 19.064], [0.185, 5.007, 21.34], [6.781, 6.675, 19.461], [0.186, 8.506, 21.339], [10.364, 10.256, 23.152], [9.216, 8.506, 22.732], [0.042, 4.622, 14.264], [6.82, 3.346, 19.375], [5.636, 10.353, 17.67], [1.529, 10.304, 19.502], [2.94, 1.501, 19.022], [3.964, 5.003, 22.73], [7.966, 1.506, 21.147], [9.443, 8.753, 17.345], [7.922, 3.258, 23.107], [7.967, 8.505, 21.148], [2.708, 8.469, 19.091], [6.596, 8.578, 17.633], [6.553, 3.256, 21.632], [7.328, 5.778, 17.187], [9.369, 10.268, 19.34], [7.223, 3.657, 16.33], [2.715, 1.506, 21.143], [5.437, 1.506, 21.34], [9.218, 1.504, 22.73], [0.187, 1.506, 21.336], [1.301, 6.757, 21.626], [5.591, 6.793, 17.513], [5.112, 3.255, 23.156], [6.553, 10.255, 21.629], [8.234, 1.474, 19.092], [5.439, 8.505, 21.339], [9.215, 5.005, 22.733], [7.921, 10.258, 23.105], [8.191, 8.513, 18.982], [2.713, 5.006, 21.145], [10.363, 6.756, 23.154], [1.595, 3.177, 19.487], [5.045, 7.4, 14.358], [0.745, 3.582, 14.867], [0.574, 7.785, 14.994], [8.478, 5.394, 15.144], [0.921, 10.26, 15.399], [6.803, 10.35, 19.484], [4.284, 8.243, 13.579], [2.97, 1.4, 15.265], [2.044, 3.318, 14.722], [8.579, 3.271, 14.061], [4.929, 7.29, 15.699], [0.245, 6.746, 17.172], [1.612, 8.681, 17.484], [0.768, 9.013, 15.131], [5.875, 11.261, 14.988], [5.81, 4.176, 12.936], [9.176, 4.438, 14.386], [7.719, 4.944, 16.171], [6.9, 1.469, 17.465]]}, "notes_on_the_results": {"known_limit": "Where our DFT code holds a lanthanide's 4f shell in the core, it uses pslibrary's PAW files with an added f projector. That projector was set by agreement with VASP, so a repeat in VASP isn't wholly independent. "}, "run_times": ["melt and quench of 2 cells with the learned potential PET-MAD, 64 runs (164 atoms): 3,337 to 7,454 s each on 4 vCPUs (AMD EPYC).", "r²SCAN relaxation in our DFT code, 128 runs (164 atoms): 127 to 736 s each on 16 vCPUs (AMD EPYC, Intel Xeon).", "HSE06 single point in our DFT code, 4 runs (164 atoms): 388 to 731 s each on 16 vCPUs (AMD EPYC, Intel Xeon)."]}